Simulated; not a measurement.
{"formula": "Y2Ir3PdGa4", "space_group": "P-4m2", "property": "Mössbauer parameters", "of": {"nucleus": "193Ir"}, "method": {"name": "r²SCAN", "program": "dft", "known_error": "These runs use's own PAW data, which differ from the ground state's."}, "notes": ["Spin–orbit coupling is left out, which can move the gradients at and beside Ir. In our tests it moved some heavy elements' by next to nothing, and Bi's in Bi₂Se₃ by over half."], "values": {"sites": {"Ir1": {"isomer_shift_mm_per_s": -0.07, "quadrupole_splitting_mm_per_s": 2.13, "Vzz_1e21_V_per_m2": 13.8, "asymmetry": 0, "Vzz_axis": "along c"}, "Ir2": {"isomer_shift_mm_per_s": 1.12, "quadrupole_splitting_mm_per_s": -1.49, "Vzz_1e21_V_per_m2": -9.64, "asymmetry": 0.0, "Vzz_axis": "along c (towards a neighbouring Ga)"}}, "mean_isomer_shift_mm_per_s": 0.72}, "structure": {"cell": {"a": 4.151, "c": 10.413}, "sites": [["Y", "2g", 0, 0.5, 0.2491], ["Ir", "1a", 0, 0, 0], ["Ir", "2g", 0, 0.5, 0.6358], ["Pd", "1b", 0.5, 0.5, 0], ["Ga", "1c", 0.5, 0.5, 0.5], ["Ga", "1d", 0, 0, 0.5], ["Ga", "2g", 0, 0.5, 0.87]], "relaxed_in": "r²SCAN", "starting_structure": "a calculated one from the Alexandria database"}, "ground_state": {"method": "r²SCAN", "program": "dft", "energy_above_hull_meV_per_atom": 21, "magnetic_order": "none"}, "notes_on_the_results": {"notes": ["The parameters are for atoms at rest. Velocities are for the γ ray of 73 keV. The splitting has the sign of eQVzz, for the ground level's tabulated quadrupole moment Q of +751 mb (Stone, IAEA, INDC(NDS)-0833, 2021). A site's number counts its element's sites in the structure's order.", "By Löwdin's projections in the DFT code, Ir1's d orbitals hold 8.13 electrons, and dxy + dx²−y² − (dxz + dyz)/2 − dz² is −0.07, with z along the axis of Vzz; Ir2's d orbitals hold 8.21 electrons, and dxy + dx²−y² − (dxz + dyz)/2 − dz² is +0.05, with z along the axis of Vzz. These counts move charge from anions to cations, so they compare only between sites with like neighbours, and to about 0.03 electron. A positive imbalance makes Vzz more positive, but uneven p orbitals, which aren't counted, often outweigh it.", "The isomer shift is against Ir metal, from the density at the nucleus by a straight line that is fitted to the measured shifts of 7 sites. So few sites make the known error itself unsure, and five of them are complex ions, which we calculated in salts of our own choice."]}, "run_times": {"this_property": ["r²SCAN single point with electric field gradients (10 atoms, 2,250 k-points): 2.0 min on 4 vCPUs (Intel Xeon).", "r²SCAN single point with electric field gradients on a coarser k-mesh as a check (10 atoms, 1,014 k-points): 1.9 min on 4 vCPUs (Intel Xeon).", "r²SCAN single point (10 atoms, 486 k-points): 32 s on 4 vCPUs (AMD EPYC).", "Together these used 18 vCPU-minutes."]}}